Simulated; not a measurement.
{"formula": "W2RuB2", "space_group": "Pnnm", "property": "electric field gradients and quadrupole couplings", "method": {"name": "r²SCAN", "program": "dft", "known_error": "In our tests on 74 crystals, 83 quadrupole couplings of various elements lay typically 10% from the measured ones, and within 25% four times in five, though small ones can be far off."}, "notes": ["The gradients are for atoms at rest. Vzz is the tensor's principal value of largest size. A coupling is the size of eQVzz/h, for the isotope's tabulated quadrupole moment Q (Stone, IAEA, INDC(NDS)-0833, 2021). A site's number counts its element's sites in the structure's order.", "Spin–orbit coupling is left out, which can move the gradients at and beside W. In our tests it moved some heavy elements' by next to nothing, and Bi's in Bi₂Se₃ by over half.", "We haven't compared a gradient at W1 and W2 with measurement, so the known error doesn't cover it."], "caution": "Some of these results are doubtful; see the notes after them.", "structure": {"cell": {"a": 7.468, "b": 9.6, "c": 3.088}, "sites": [["W", "4g", 0.0754, 0.1392, 0], ["W", "4g", 0.3089, 0.8689, 0], ["Ru", "4g", 0.1197, 0.6066, 0], ["B", "4g", 0.3774, 0.2669, 0], ["B", "4g", 0.3844, 0.4603, 0]], "relaxed_in": "r²SCAN", "starting_structure": "a guess, made by putting other elements into another crystal's structure, and relaxing or resizing it with learned potentials"}, "values": {"sites": {"W1": {"Vzz_1e21_V_per_m2": 3.71, "asymmetry": 0.0}, "W2": {"Vzz_1e21_V_per_m2": -4.37, "asymmetry": 0.85}, "Ru": {"Vzz_1e21_V_per_m2": 6.9, "asymmetry": 0.44, "isotope": "101Ru", "quadrupole_coupling_size_MHz": 76.8, "highest_NQR_line_MHz": 22.2}, "B1": {"Vzz_1e21_V_per_m2": -0.46, "asymmetry": 0.29, "Vzz_axis": "along c", "isotope": "11B", "quadrupole_coupling_size_MHz": 0.448, "highest_NQR_line_MHz": 0.227}, "B2": {"Vzz_1e21_V_per_m2": -0.38, "asymmetry": 0.27, "Vzz_axis": "along c", "isotope": "11B", "quadrupole_coupling_size_MHz": 0.373, "highest_NQR_line_MHz": 0.189}}}, "ground_state": {"method": "r²SCAN", "program": "dft", "energy_above_hull_meV_per_atom": 0, "magnetic_order": "none"}, "notes_on_the_results": {"notes": ["By Löwdin's projections, B1's p orbital along the axis of Vzz holds 0.93 electrons, and the two across it 0.89 each on average; B2's p orbital along the axis of Vzz holds 0.93 electrons, and the two across it 0.87 each on average. These counts move charge from anions to cations, so they compare only between sites with like neighbours, and to about 0.03 electron. In our tests an imbalance of under 0.2 electron followed the gradient poorly.", "At W1, W2 and Ru, a coarser mesh of k-points may change the gradient by up to a quarter, or by 0.04 × 10²¹ V/m² where it is small.", "Where the asymmetry is near 1, Vzz's sign and axis say little."]}, "run_times": {"this_property": ["r²SCAN single point with electric field gradients, 2 runs (20 atoms): 15 s (400 k-points) and 22 s (840 k-points) on 16 vCPUs (AMD EPYC).", "r²SCAN single point (20 atoms, 400 k-points): 22 s on 16 vCPUs (AMD EPYC).", "Together these used 16 vCPU-minutes."]}}